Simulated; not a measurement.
{"step": "Al(CH3CH(CH2)CH3)3Cl* + ZrCl3* → Al(CH3CH(CH2)CH3)2Cl* + Zr(CH3CH(CH2)CH3)Cl3*", "abbreviations": {"CH3CH(CH2)CH3": "isobutyl, C4H9"}, "face": "D0₂₃-ZrAl₃(110)", "about": "Part of a network of reactions for the thermal atomic layer deposition of ZrAl3 on itself. The slab was cut from the crystal at rev-vdW-DF2's lattice (a = 4.007, c = 17.296 Å), and is 8.6 Å thick, with its lowest 57% of atoms held and Al outermost. In rev-vdW-DF2 it had the lowest surface energy of 26 endings of 5 low-index faces that aren't polar, each in its smallest cell, at chemical potentials midway between those of the film's equilibria with its two neighbouring solids. In rev-vdW-DF2's tests of this slab with Cl, CO and an adatom, a finer k-mesh than the energies' moved an energy of adsorption by up to 0.03 eV (1.9%), a wider cell (where the site was the same) by 0.01 eV (0.7%), and more held layers by 0.05 eV (3.6%), where the percentages are of those energies' mean size. The film is taken to be this form of the crystal, though it may grow in another, or be amorphous.", "method": "Plane-wave PAW DFT in our DFT code. rev-vdW-DF2 made the structures and vibrations, from starts that learned potentials proposed, and r²SCAN+rVV10, optB88-vdW and RPBE are single points on those structures. optB88-vdW is close kin to rev-vdW-DF2, so their agreement shows little, and RPBE has no dispersion, so it binds large fragments too weakly. A star marks what is adsorbed. Each fragment is alone in its cell on a clean face, where a film that grows is crowded and rough. Energies are electronic, with no zero-point energy unless they say so. The slab is Al110Zr30, with its lowest 80 atoms held, in a cell of 2.45 nm² by 30 Å, with a dipole correction. Its k-mesh is 2×2 shifted for structures and 2×2 shifted for energies, which are extrapolated from a Gaussian smearing of 0.2 eV. Each energy had a search for lower electronic states. rev-vdW-DF2's also tested for a magnet, and the other methods have spin only where it found one. Wavenumbers are with the slab held still, so by the reduced mass the stretch of a bond to one of its atoms is too low, by up to about half where that atom is much the lighter. Reactants and products are each at their lowest found, and apart, from runs that aren't among those timed here. Atoms count as bonded within 1.22 times the sum of their covalent radii plus 0.1 Å, and hollows of different stacking aren't told apart.", "search": "The learned potential PET-MAD began 18 scans and 40 guesses with the bonds half made, and refined the lowest, which it also tried at 24 other places. Another learned potential climbed from 32 copies of the lowest tops. DFT tried 3 of the lowest paths, and a lower one may exist. Moves between sites and conformers are taken to be faster than the step. One calculator jumped between all these structures, which is the likely cause of any warning on its trajectory's energy.", "known_errors": ["Against 15 barriers of small molecules on Ru, Rh, Ir and NiAl, derived from measurements (three are those of functionals that match molecular beams, one of them RPBE), the mean absolute error was 0.41 eV (46% of the mean size) in rev-vdW-DF2, 0.50 (55%) in r²SCAN+rVV10, 0.35 (39%) in optB88-vdW and 0.16 (18%) in RPBE. On average rev-vdW-DF2 put the 7 from the gas 0.56 eV (77%) too low, the 5 splittings on the surface 0.29 eV (31%) too low and the 3 recombinations 0.28 eV (22%) too high. In rev-vdW-DF2, 29 differences between them of over 0.2 eV (0.87 on average) were 58% off, and 86% had the right sign. So rev-vdW-DF2 missed our pass mark (0.2 eV and 25%, with differences under 50% off and 85% right in sign). RPBE met it. Trends between faces are barely tested. No measured case had a halogen, a precursor or a large ligand, or was on Mo or a silicide.", "In all 26 whole reactions that were checked against tabulated enthalpies (of metal halides, carbonyls and RuO₄), all four methods put the way from the gaseous precursor to the film too far uphill, by a mean 1.6 to 1.9 eV a molecule (47% to 57% of the mean size). Their spread doesn't show this error, and how it's shared among the steps is unknown.", "A random 162 steps were searched again on PET-MAD alone, about three times as hard and from another seed. In rev-vdW-DF2 its top was over 0.1 eV lower (about 14% of a typical barrier) in 24, and that much higher in 11. Only 10 of the lower ones were converged saddles that lead to the products, and those were at most 0.5 eV lower.", "As a test of the program alone, VASP made r²SCAN+rVV10 single points on the same structures for 1099 steps of smaller fragments without spin. Its barriers differed from our DFT code's by a mean 0.004 eV (0.6% of their mean size), and by at most 0.03."], "outcome": "The top is a saddle that was converged on DFT's forces, with a negative curvature along its mode. DFT relaxations from its two sides gave the structures before and after it. Those could stop at 0.05 eV/Å, so either may be a shelf and no true minimum.", "top_above_the_reactants_eV": {"rev-vdW-DF2": 0.63, "r²SCAN+rVV10": 0.57, "optB88-vdW": 0.64, "RPBE": 0.72, "range": "0.15 eV, 23% of their mean size (0.07 eV without RPBE)"}, "reaction_energy_eV": {"rev-vdW-DF2": -0.95, "r²SCAN+rVV10": -1.12, "optB88-vdW": -0.76, "RPBE": -0.43, "range": "0.69 eV, 85% of their mean size (0.36 eV without RPBE)", "signs": "agree"}, "rates": {"about": "By transition-state theory, at kT/h over the highest in free energy of the top and the two sides, with no tunnelling, diffusion or count of equivalent paths. Where two fragments meet, a constant is per site, and is to be multiplied by both coverages. The adsorbate's atoms vibrate harmonically on a rigid slab, with imaginary modes and those under 50 cm⁻¹ raised to that, which understates the entropy of what is loosely bound.", "°C": [200, 300, 400], "forward": {"rev-vdW-DF2_zero_point_change_to_the_top_eV": 0.03, "rev-vdW-DF2_prefactor_over_the_top_at_300_°C_per_s": "8.3e+11", "log10_rate_constant_per_s": {"rev-vdW-DF2": [4.9, 6.1, 7.0], "r²SCAN+rVV10": [5.5, 6.6, 7.4], "optB88-vdW": [4.7, 6.0, 6.9], "RPBE": [3.9, 5.3, 6.3], "range": [1.6, 1.3, 1.1], "range_without_RPBE": [0.8, 0.6, 0.5]}}, "backward": {"rev-vdW-DF2_zero_point_change_to_the_top_eV": 0.02, "rev-vdW-DF2_prefactor_over_the_top_at_300_°C_per_s": "8.4e+12", "log10_rate_constant_per_s": {"rev-vdW-DF2": [-4.1, -1.1, 1.0], "r²SCAN+rVV10": [-5.3, -2.1, 0.1], "optB88-vdW": [-2.2, 0.4, 2.3], "RPBE": [0.4, 2.6, 4.2], "range": [5.7, 4.7, 4.1], "range_without_RPBE": [3.1, 2.5, 2.2]}}}, "in_rev-vdW-DF2": {"apart": {"Al(CH3CH(CH2)CH3)3Cl*": "C to 1 Al; Cl to 1 Al", "ZrCl3*": "Zr to 4 Al and 1 Zr; Cl to 1 Al (×3)", "Al(CH3CH(CH2)CH3)2Cl*": "Al to 3 Al and 1 Zr; C to 1 Al; Cl to 1 Al", "Zr(CH3CH(CH2)CH3)Cl3*": "Zr to 4 Al and 1 Zr; C to 1 Al; Cl to 1 Al (×3)"}, "along_the_path": {"before": {"eV_against_the_top_on_the_structures_mesh": -0.26, "parting_Al1–C28_Å": 2.07, "forming_C28–Zr42_Å": 2.93, "bonded": "Cl to 1 Al (×4); Zr to 4 Al and 1 Zr"}, "top": {"eV_against_the_top_on_the_structures_mesh": 0.0, "parting_Al1–C28_Å": 2.76, "forming_C28–Zr42_Å": 2.42, "bonded": "Cl to 1 Al (×4); Zr to 4 Al and 1 Zr"}, "after": {"eV_against_the_top_on_the_structures_mesh": -0.72, "parting_Al1–C28_Å": 3.76, "forming_C28–Zr42_Å": 2.55, "bonded": "C to 1 Al; Cl to 1 Al (×3); Zr to 4 Al and 1 Zr"}}, "at_the_top": {"bonds_to_the_slab_Å": {"Cl41–Al(s)": [2.6], "Zr42–Zr(s)": [3.09], "Zr42–Al(s)": [3.11, 3.11, 3.19, 3.2], "Cl43–Al(s)": [2.43], "Cl44–Al(s)": [2.45], "Cl45–Al(s)": [2.41]}, "own_bonds_Å": {"Al1–C2": 1.98, "C2–C5": 1.54, "C5–C7": 1.53, "C5–C11": 1.53, "Al1–C15": 1.97, "C15–C18": 1.55, "C18–C20": 1.53, "C18–C24": 1.53, "C28–C31": 1.55, "C31–C33": 1.53, "C31–C37": 1.53, "Al1–Cl41": 2.25, "C28–Zr42": 2.42, "Zr42–Cl43": 2.52, "Zr42–Cl44": 2.51, "Zr42–Cl45": 2.55}, "bader_charge_e": -1.42, "bader_charges_e": {"Al1": 2.2, "C2": -0.69, "C5": 0.09, "C7": 0.03, "C11": 0.03, "C15": -0.69, "C18": 0.09, "C20": 0.01, "C24": 0.02, "C28": -0.52, "C31": 0.07, "C33": 0.02, "C37": 0.01, "Cl41": -0.87, "Zr42": 1.57, "Cl43": -0.76, "Cl44": -0.76, "Cl45": -0.77}, "work_function_eV": {"clean": 4.21, "with_it": 4.06}, "d_band_centre_of_the_bonded_atoms_when_clean_eV": 1.24, "largest_move_of_a_slab_atom_Å": 0.15, "wavenumbers_cm-1": "45i 9i 27 33 47 50 54 61 64 70 75 79 88 99 105 106 112 127 133 137 139 147 154 159 171 175 179 181 213 226 233 236 242 252 261 270 275 284 292 305 342 349 369 377 382 389 415 474 486 564 593 602 639 688 784 787 795 813 889 898 901 923 934 940 941 942 945 950 999 1010 1018 1057 1089 1145 1151 1159 1159 1164 1169 1187 1190 1295 1299 1303 1310 1317 1319 1344 1345 1349 1351 1363 1366 1369 1391 1393 1421 1428 1433 1435 1438 1441 1445 1449 1451 1451 1454 1457 2822 2877 2882 2885 2892 2898 2909 2919 2920 2923 2924 2932 2938 2956 2972 2979 2984 2989 2992 2995 2995 2998 2999 3003 3005 3013 3027", "structure_Å": "Al1 0.00 0.00 4.36; C2 0.85 1.12 5.76; H3 0.19 1.97 6.00; H4 0.82 0.48 6.67; C5 2.29 1.62 5.55; H6 2.38 2.07 4.54; C7 3.30 0.48 5.64; H8 3.26 0.00 6.62; H9 4.33 0.85 5.49; H10 3.12 -0.29 4.87; C11 2.64 2.72 6.56; H12 1.95 3.57 6.48; H13 2.56 2.33 7.59; H14 3.66 3.09 6.42; C15 -1.00 -1.62 4.89; H16 -1.98 -1.69 4.40; H17 -1.21 -1.41 5.96; C18 -0.28 -2.98 4.78; H19 -0.86 -3.71 5.38; C20 -0.23 -3.50 3.34; H21 -1.24 -3.63 2.93; H22 0.31 -2.80 2.69; H23 0.29 -4.47 3.29; C24 1.13 -2.92 5.38; H25 1.60 -3.92 5.41; H26 1.12 -2.53 6.41; H27 1.79 -2.27 4.78; C28 -1.93 1.37 2.93; H29 -1.10 0.75 2.53; H30 -2.40 0.87 3.81; C31 -1.58 2.86 3.19; H32 -2.11 3.47 2.43; C33 -2.11 3.33 4.55; H34 -3.19 3.14 4.65; H35 -1.95 4.41 4.68; H36 -1.60 2.81 5.38; C37 -0.10 3.20 3.03; H38 0.04 4.29 3.09; H39 0.29 2.88 2.05; H40 0.52 2.74 3.80; Cl41 1.36 -0.10 2.56; Zr42 -3.87 0.69 1.65; Cl43 -4.70 2.98 2.29; Cl44 -3.31 -1.70 2.18; Cl45 -6.23 -0.07 2.20; Al(s) 0.91 0.34 0.04; Zr(s) -3.82 0.79 -1.44; Al(s) -3.95 3.33 0.01; Al(s) -1.52 1.86 -0.03; Al(s) -3.71 -1.88 -0.23; Al(s) -6.27 -0.35 -0.19"}}, "notes": ["Whatever has over nine atoms other than H is in a wider cell than the rest. Each energy is taken against its own cell's clean slab."], "run_times": ["a search for a fragment's poses with the learned potential PET-MAD (181 atoms): 1,992 s on 16 vCPUs (Intel Xeon).", "a search for a step's saddles with the learned potential PET-MAD (185 atoms): 7,066 s on 16 vCPUs (Intel Xeon).", "rev-vdW-DF2 search for a saddle and its ends in our DFT code, with the learned potential PET-MAD choosing the steps (185 atoms): 7,519 s on 16 vCPUs (Intel Xeon).", "rev-vdW-DF2 relaxation of a slab in our DFT code (140 atoms): 65 s on 16 vCPUs (AMD EPYC).", "rev-vdW-DF2 single point on a slab in our DFT code, with a search for lower electronic states, 3 runs (140 to 185 atoms): 97 to 773 s each on 16 vCPUs (Intel Xeon).", "r²SCAN+rVV10 single point on a slab in our DFT code, with a search for lower electronic states, 2 runs (140 to 185 atoms): 175 to 224 s each on 16 vCPUs (AMD EPYC).", "optB88-vdW single point on a slab in our DFT code, with a search for lower electronic states, 2 runs (140 to 185 atoms): 56 to 123 s each on 16 vCPUs (AMD EPYC).", "RPBE single point on a slab in our DFT code, with a search for lower electronic states, 2 runs (140 to 185 atoms): 41 to 57 s each on 16 vCPUs (AMD EPYC).", "searches for saddles and their ends with a learned potential, and not DFT (185 atoms): 30 s on one shared H100.", "rev-vdW-DF2 force constants of an adsorbate by finite differences in our DFT code, 8 runs (185 atoms): 1,082 to 5,322 s each on 16 vCPUs (AMD EPYC, Intel Xeon)."]}